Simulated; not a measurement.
{"formula": "Sc2CuZn5", "space_group": "Cmcm", "property": "Bader charges", "method": {"name": "r²SCAN, with Bader's analysis of the density", "program": "our DFT code", "known_error": "In our tests on over 100 crystals, our DFT code's and VASP's mean charges of an element differed by 0.01 e in the median, and by about 0.3 e at most, in perchlorates, where our DFT code's match a calculation with all the electrons."}, "notes": ["Sites are numbered by element in the order of the structure's list, and are given only where an element's atoms differ by 0.05 e or more.", "A Bader charge is not an oxidation state: in a salt it's usually smaller, and in an alloy it also counts how the atoms share the space.", "Our own script averages the atoms' charges, and gives any maximum of the density on a bond between two like atoms of a non-metal or metalloid to those atoms.", "Electrons between the atoms, as in an electride, count as an atom's unless the density has a maximum there."], "values": {"mean_charges_e": {"Sc": 1.57, "Cu": -0.96, "Zn": -0.44}, "charges_of_unlike_sites_e": {"Zn1": -0.2, "Zn2": -0.37, "Zn3": -0.62}, "mean_basin_volumes_Å3": {"Sc": 12.3, "Cu": 21.2, "Zn": 17.2}}, "structure": {"cell": {"a": 3.988, "b": 15.218, "c": 8.679}, "sites": [["Sc", "4a", 0, 0, 0], ["Sc", "4c", 0, 0.1842, 0.25], ["Cu", "4c", 0, 0.545, 0.25], ["Zn", "4c", 0, 0.3897, 0.25], ["Zn", "8f", 0, 0.1975, 0.6026], ["Zn", "8f", 0, 0.3618, 0.5281]], "relaxed_in": "r²SCAN", "starting_structure": "a calculated one from the Alexandria database"}, "ground_state": {"method": "r²SCAN", "program": "our DFT code", "energy_above_hull_meV_per_atom": 94, "magnetic_order": "none"}, "run_times": {"this_property": ["Our DFT code, r²SCAN single point with Bader charges (16 atoms, 400 k-points): 27 s on 16 vCPUs (Intel Xeon)."]}}